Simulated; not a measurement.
{"material": "amorphous SiO₂/largely crystalline HfO₂ with an oxide layer of 75% Dy and 25% Lu", "family": "dipole layers between amorphous silica and largely crystalline hafnia", "design": {"dopant": "Dy", "codopant": "Lu", "share": 25}, "added_cations_1e14_per_cm2": {"Dy": 5.44, "Lu": 1.81}, "method": "Learned potentials made this structure. NEP89 quenched the two films, and PET-MAD relaxed them, and then, with every mass set to 25 u, melted the middle of the stack at 5000 K, held it at 3200 K for 4.5 ps, cooled it to 1400 K in 9 ps and then to 100 K, and relaxed it. r²SCAN in our DFT code at 500 eV (PAW, Γ point, dipole correction) then relaxed it for up to 12 steps, towards 0.12 eV/Å. Atoms tagged 0 stayed where the potentials put them, and those tagged 2 moved as one body. The undoped stacks' and crystalline oxides' values were calculated beforehand in our DFT code, with the same PAW files. A threshold shift is the vacuum step of a blank, which is the same stack with a layer of HfO₂, less this stack's. The learned potential is poor for open 4f shells, so it melted Y in place of Dy, and only the DFT relaxation tells the two apart. There Dy is trivalent, with its 4f electrons held in the core, so their levels are left out of the gap.", "check_against_measurements": {"summary": "This method missed its check against measured shifts twice. At first, against the stack with no layer, only three of La, Al, Y, Mg and Sc had the right sign, where four were asked. The blank was brought in after that, and Ti, Ta, Sr and three lanthanides were tried, the last with Y standing in for them in the melt. Differences between layers were then 0.32 V off (root mean square), where 0.25 was allowed and predicting no change gives 0.44. Against the blank, ten of the 11 shifts were too negative, and two of the three measured as positive weren't reproduced. The most negative shift was about twice the largest reported for it, and for the four new elements with negative measured shifts, differences were no better than predicting none. So the check supports a large change's direction, and not its size. Most measured doses are unknown, and two values are inferred from abstracts. The other elements, and the gap, thickness and energy, are unchecked.", "properties": {"threshold shift": {"bar": "missed, with differences between layers 0.32 V off, where 0.25 was allowed and predicting no change gives 0.44, and two of three measured positive shifts not reproduced", "least_change_taken_as_resolved": "0.75 V"}}}, "limits": "There is no silicon channel, gate metal or fixed charge, and the layer was put at the interface by hand. The potentials have no explicit long-range electrostatics. PET-MAD's energies favour large dipoles more than r²SCAN's do, so it probably exaggerates differences between layers. The slab's free faces can set its gap. The melt's height is fixed by an assumed volume for each oxide, which the added thickness mostly repeats.", "caution": "Some of these results are doubtful; see the notes after them.", "zero_of_the_shifts": "The blank only adds HfO₂ to HfO₂, which should shift nothing, yet its vacuum step lies 0.26 ± 0.05 V from that of the stack with no layer, for an unknown cause. So the zero of these shifts is unsure by about that much, and those from the blank were mostly more negative than the measured ones.", "cells": 128, "threshold_shift_V": {"mean": -0.38, "standard_error": 0.07}, "added_thickness_angstrom": {"mean": 2.487, "standard_error": 0.022}, "slab_gap_r2SCAN_plus_HSE06_opening_eV": {"mean": 5.046, "standard_error": 0.046}, "energy_per_cation_from_crystalline_oxide_eV": {"mean": -0.058, "standard_error": 0.031}, "single_cells_shifts_V": [0.04, -1.25, -0.46, -0.77, -0.95, -0.32, 0.35, -0.83, 0.45, -0.43, -0.9, 0.64, -1.47, -2.24, 0.28, -0.38, -0.34, 0.64, -0.2, 0.08, 0.46, 0.05, -0.37, -0.22, 0.76, -0.21, -0.8, -0.75, 0.29, -1.29, -1.47, -0.56, -1.23, -0.77, 0.93, -0.88, -0.81, 0.03, 0.32, 0.56, -0.09, -0.15, 0.16, -0.24, -1.49, -0.24, -0.08, 0.48, 0.97, -0.14, -1.11, -1.14, -0.11, 0.17, 0.67, 0.1, -2.32, 0.13, -0.85, -1.11, -1.27, -1.38, -0.48, -0.63, -0.7, -0.39, -1.21, -0.09, -0.28, -0.69, 0.12, 1.37, 1.86, 0.37, -0.42, 0.09, -0.36, -0.33, -1.25, -1.38, -0.88, -0.12, -1.59, -0.9, -1.1, -0.14, -0.14, -0.97, -0.57, -0.52, 1.88, -0.35, 0.85, 0.38, -0.32, -0.31, -1.78, 0.08, 0.36, -1.6, -1.9, -1.26, 0.63, -1.27, 1.42, -1.4, -0.96, -1.34, -1.45, -1.13, 0.16, -1.45, -0.33, 0.71, -0.14, -0.68, -0.89, 0.02, 0.72, -0.59, -0.55, -0.6, 0.51, -0.5, -0.38, -0.51, 0.5, -0.8], "report": "Means over 128 cells, each ± its standard error. Learned potentials melted, quenched and relaxed them, and r²SCAN relaxed their middles further.\nThreshold shift from the blank: −0.38 ± 0.07 V. Single cells scatter by 0.79 V, with quartiles of −0.90, −0.37 and +0.10 V.\nThat is a dipole of −0.14 ± 0.03 D for each added cation, counted positive where the hafnia's side is positive.\nFrom the stack with no layer, the shift would be −0.12 ± 0.07 V. The check against measurements didn't settle which zero is better.\nFormal ionic charges on the same atoms, with no electronic screening, would give −0.50 ± 0.29 V from the blank.\nIn 4 of the cells, HSE06 at fixed atoms moves the shift by −0.01 ± 0.01 V. That isn't included.\nMeasured with Dy alone, in other stacks: about −0.25 V from a 1 nm cap, of which an unknown share reached the interface (Van Elshocht et al., Journal of Vacuum Science and Technology B 27, 209, 2009).\nNo measured shift was compared for Lu.\nDy: effective coordination number 5.2, with Dy–O bonds of 2.26 Å. Of its oxygens, 47% also bind Si and 57% Hf. Its depths have a standard deviation of 2.0 Å.\nLu: effective coordination number 5.1, with Lu–O bonds of 2.20 Å. Of its oxygens, 52% also bind Si and 47% Hf. Its depths have a standard deviation of 2.0 Å.\nAgainst the stack with no layer, Si–O–Si bridges change by −3.2 ± 0.2 a cell, and oxygens on just one Si by +6.5 ± 0.4. Against the blank, whose HfO₂ itself opens about two bridges, they change by −1.2 ± 0.2 and +2.4 ± 0.4.\nThickness added to the stack with no layer: +2.49 ± 0.02 Å. The melt was held 2.66 Å taller, by an assumed 36.7 Å³ for each added cation with its oxygen, so this thickness mostly repeats an input.\nGap of the whole slab: 5.05 ± 0.05 eV, against 5.09 in the blank. It is r²SCAN's mean of 4.00 eV, plus the 1.04 eV that HSE06 adds in 4 of the cells.\nIn r²SCAN the highest filled state lies 94% on O, with 28% in the two unmelted outer layers. In r²SCAN the lowest empty state lies 47% on O, 43% on Hf, with 58% in the two unmelted outer layers. A state's shares are as our DFT code divides it among the atoms, and another division would give other shares.\nEnergy to take in a cation from Dy₂O₃ (space group 206, relaxed in r²SCAN in VASP) and Lu₂O₃ (space group 206, relaxed in r²SCAN in VASP): −0.06 ± 0.03 eV. It includes what the fast quench leaves in the glass.\nThe learned potential is poor for open 4f shells, so it melted Y in place of Dy, and only the DFT relaxation tells the two apart. There Dy is trivalent, with its 4f electrons held in the core, so their levels are left out of the gap.\nr²SCAN's root mean square force on the melted atoms was 0.18 eV/Å before it relaxed them. The largest force left in a cell has a median of 0.10 eV/Å, and is at most 2.33.", "notes_on_the_results": {"known_limit": "Where our DFT code holds a lanthanide's 4f shell in the core, it uses pslibrary's PAW files with an added f projector. That projector was set by agreement with VASP, so a repeat in VASP isn't wholly independent. "}, "run_times": ["melt and quench of 2 cells with the learned potential PET-MAD, 64 runs (164 atoms): 1,991 to 6,834 s each on 4 vCPUs (AMD EPYC, Intel Xeon).", "r²SCAN relaxation in our DFT code, 128 runs (164 atoms): 151 to 884 s each on 16 vCPUs (AMD EPYC, Intel Xeon).", "HSE06 single point in our DFT code, 4 runs (164 atoms): 485 to 964 s each on 16 vCPUs (AMD EPYC, Intel Xeon)."]}